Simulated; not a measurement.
{"series": "Capture at the levels of Ba_Hf–Ba_Hf in monoclinic HfO₂", "what_changes": "the charge", "about": "These values are gathered from the members' own records, and the series may have further members that aren't given here. A pair of members is compared in the methods that have both. The methods disagree on it if two put it in opposite orders, each by more than any stated margin, and it's otherwise too close to tell if one is within that margin. Signs are counted likewise. A percentage is null where the mean size is within the margin. Agreement between methods doesn't show that they're right.", "quantities": [{"quantity": "the level above the valence band, in eV", "methods_and_checks": ["DFT, in supercells of 120 to 224 sites, with the screened hybrid HSE06, r²SCAN with 1/ε∞ of exact exchange (DD-r²SCAN), the middle-range hybrid HISS and plain r²SCAN. Each has its own band edges and its own curves, along the line between the two charges' minima. A small v is a vacancy. HSE06's levels passed their lab check, missing 55 measured ones, mostly in Si, Ge and GaN, by 0.13 eV on average (10% of the gap), while HISS's and r²SCAN's failed it. HSE06's differences within a host missed by 0.14 eV, nearly their own mean size, its only three in oxides were about 0.4 eV too shallow, and no gate oxide or silicon nitride was checked."], "members": [{"member": "(+1/0)", "HSE06": 0.71, "DD-r²SCAN": 1.18, "HISS": 1.19, "r²SCAN": 0.11}, {"member": "(0/-1)", "note": "-1 is never the stable charge if another defect of the same atoms counts at -2. Its own record has further notes.", "HSE06": 2.32, "DD-r²SCAN": 2.62, "HISS": 2.95, "r²SCAN": 1.33}, {"member": "(-2/-3)", "note": "-3 is never the stable charge if another defect of the same atoms counts at -2. Its own record has further notes.", "HSE06": 2.34, "DD-r²SCAN": 2.62, "HISS": 2.93, "r²SCAN": 1.33}], "agreement": {"margin": 0.03, "all methods": {"on_each_member's_sign": {"agree": 3, "disagree": 0}, "on_each_pair's_order": {"agree": 2, "disagree": 0}}, "DD-r²SCAN against HSE06": {"on_each_member's_sign": {"agree": 3, "disagree": 0}, "on_each_pair's_order": {"agree": 2, "disagree": 0}, "mean_difference": 0.35, "mean_absolute_difference_as_percent_of_the_mean_size": 19.6, "mean_absolute_difference_in_changes_between_members_as_percent_of_their_mean_size": 11.7}, "HISS against HSE06": {"on_each_member's_sign": {"agree": 3, "disagree": 0}, "on_each_pair's_order": {"agree": 2, "disagree": 0}, "mean_difference": 0.567, "mean_absolute_difference_as_percent_of_the_mean_size": 31.7, "mean_absolute_difference_in_changes_between_members_as_percent_of_their_mean_size": 9.2}, "r²SCAN against HSE06": {"on_each_member's_sign": {"agree": 3, "disagree": 0}, "on_each_pair's_order": {"agree": 2, "disagree": 0}, "mean_difference": -0.867, "mean_absolute_difference_as_percent_of_the_mean_size": 48.4, "mean_absolute_difference_in_changes_between_members_as_percent_of_their_mean_size": 25.2}}}, {"quantity": "the mean of the two charges' relaxation energies, in eV", "methods_and_checks": ["DFT, in supercells of 120 to 224 sites, with the screened hybrid HSE06, r²SCAN with 1/ε∞ of exact exchange (DD-r²SCAN), the middle-range hybrid HISS and plain r²SCAN. Each has its own band edges and its own curves, along the line between the two charges' minima. A small v is a vacancy. These missed their lab check: 20 in HSE06, mostly in GaN, were too large by 0.17 eV on average (53% of their mean), as an offset and not a factor, though changes within a host were good to 28%."], "members": [{"member": "(+1/0)", "note": "HSE06's, DD-r²SCAN's and r²SCAN's rest on an extended curve.", "HSE06": 1.23, "DD-r²SCAN": 1.31, "HISS": 1.38}, {"member": "(0/-1)", "note": "-1 is never the stable charge if another defect of the same atoms counts at -2. Its own record has further notes. HSE06's and HISS's rest on an extended curve.", "HSE06": 3.39, "DD-r²SCAN": 3.42, "HISS": 3.87, "r²SCAN": 2.61}, {"member": "(-2/-3)", "note": "-3 is never the stable charge if another defect of the same atoms counts at -2. Its own record has further notes. HSE06's, HISS's and r²SCAN's rest on an extended curve.", "HSE06": 3.36, "DD-r²SCAN": 3.45, "HISS": 3.94, "r²SCAN": 2.72}]}, {"quantity": "the classical barrier to capturing an electron, in eV, where the level is in the gap and the curves give one under 2.5", "methods_and_checks": ["DFT, in supercells of 120 to 224 sites, with the screened hybrid HSE06, r²SCAN with 1/ε∞ of exact exchange (DD-r²SCAN), the middle-range hybrid HISS and plain r²SCAN. Each has its own band edges and its own curves, along the line between the two charges' minima. A small v is a vacancy. These missed their lab check: half of 16 in HSE06 were 0.12 to 2.3 eV where the measured activation energy is under 0.09, so a high one doesn't show that the real capture is slow."], "members": [{"member": "(+1/0)", "note": "HSE06's rests on an extended curve."}, {"member": "(0/-1)", "note": "-1 is never the stable charge if another defect of the same atoms counts at -2. Its own record has further notes. HSE06's, DD-r²SCAN's, HISS's and r²SCAN's rest on an extended curve.", "HSE06": 0.04, "DD-r²SCAN": 0.01, "HISS": 0.06, "r²SCAN": 0.02}, {"member": "(-2/-3)", "note": "-3 is never the stable charge if another defect of the same atoms counts at -2. Its own record has further notes. HSE06's, DD-r²SCAN's, HISS's and r²SCAN's rest on an extended curve.", "HSE06": 0.04, "DD-r²SCAN": 0.01, "HISS": 0.06, "r²SCAN": 0.02}]}, {"quantity": "the classical barrier to capturing a hole, in eV, where the level is in the gap and the curves give one under 2.5", "methods_and_checks": ["DFT, in supercells of 120 to 224 sites, with the screened hybrid HSE06, r²SCAN with 1/ε∞ of exact exchange (DD-r²SCAN), the middle-range hybrid HISS and plain r²SCAN. Each has its own band edges and its own curves, along the line between the two charges' minima. A small v is a vacancy. These missed their lab check: half of 16 in HSE06 were 0.12 to 2.3 eV where the measured activation energy is under 0.09, so a high one doesn't show that the real capture is slow."], "members": [{"member": "(+1/0)", "note": "HSE06's, DD-r²SCAN's and r²SCAN's rest on an extended curve.", "HSE06": 0.04, "DD-r²SCAN": 0.0, "HISS": 0.0}, {"member": "(0/-1)", "note": "-1 is never the stable charge if another defect of the same atoms counts at -2. Its own record has further notes.", "HSE06": 0.04, "DD-r²SCAN": 0.01, "HISS": 0.02}, {"member": "(-2/-3)", "note": "-3 is never the stable charge if another defect of the same atoms counts at -2. Its own record has further notes. r²SCAN's rests on an extended curve.", "HSE06": 0.02, "DD-r²SCAN": 0.0, "HISS": 0.02, "r²SCAN": 0.04}]}]}